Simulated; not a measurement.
{"formula": "LiGeBO4", "space_group": "I-4", "property": "refractive index and optical absorption", "method": {"name": "r²SCAN by independent particles, moved to HSE06's gap, without excitons, local fields, phonons or spin–orbit coupling", "program": "dft", "known_error": "In our tests on 54 crystals with direct gaps over 1.2 eV, it missed the refractive index measured below the gap by 3% on average, while Abbe numbers were about a quarter too high, and absorption near the edge was often only half the measured."}, "notes": ["The onsets share the error of HSE06's gap. In our tests on 19 crystals other than halides to which it gave over 6 eV, HSE06 missed the measured gap, mostly an edge of absorption, by 0.65 eV on average, and was usually too narrow.", "The remaining notes are on the crystal's structure and ground state.", "The gap in r²SCAN is typically 20 to 30% too narrow, by our tests."], "values": {"refractive_index_at_long_wavelengths": 1.67, "electronic_permittivity": 2.77, "refractive_index_at_589_nm": 1.68, "refractive_index_at_589_nm_by_polarisation": {"across c": 1.69, "along c": 1.67}, "birefringence_at_long_wavelengths": 0.016, "birefringence_at_589_nm": 0.016, "abbe_number": 69, "onset_of_direct_absorption_at_1_per_μm_eV": 7.09, "onset_above_band_gap_eV": 0.3, "onset_of_direct_absorption_at_10_per_μm_eV": 7.54, "direct_absorption_at_589_nm_per_μm": 0, "efficiency_of_an_ideal_solar_cell_0.5_μm_thick_by_direct_absorption_percent": 0.0}, "measured": ["Measured: refractive index 1.6914 (at 589 nm, greatest principal value).", "Measured: refractive index 1.6857 (at 589 nm, middle principal value)."], "structure": {"cell": {"a": 4.496, "c": 6.909}, "sites": [["Li", "2a", 0, 0, 0], ["Ge", "2b", 0, 0, 0.5], ["B", "2c", 0, 0.5, 0.25], ["O", "8g", 0.1706, 0.287, 0.3679]], "relaxed_in": "r²SCAN", "starting_structure": "a measured one from the Crystallography Open Database"}, "ground_state": {"method": "r²SCAN", "program": "dft", "energy_above_hull_meV_per_atom": 0, "magnetic_order": "none"}, "notes_on_the_results": {"notes": ["Every transition is moved up by 1.21 eV, which makes the least direct gap 7.05 eV, as in HSE06. The band gap in HSE06 is 6.79 eV, and without phonons nothing is absorbed between the two.", "The transition across r²SCAN's least direct gap, at Γ, is allowed: its Kane energy 2|p|²/m is 3.07 eV, as a mean over polarisations (0.00 across c and 9.2 along c).", "Some polarisation reaches 1 per μm at 7.05 eV, and at 7.24 eV all of them do, a spread of 0.19 eV. By axis, it is first reached at 7.24 eV across c and 7.05 eV along c.", "Up to 14 eV, the mean ε₂, smoothed, has peaks of 2.7 at 8.7 eV, 2.4 at 9.3 eV, 3.7 at 12.2 eV and 3.1 at 13.5 eV."]}, "run_times": {"this_property": ["HSE06 single point with band energies (7 atoms, 75 k-points, bands at 5 k-points): 10 s on 16 vCPUs (AMD EPYC).", "r²SCAN single point with independent-particle optics, 2 runs (7 atoms, 245 k-points): 7 s (1 k-point for the optics, 14 empty bands) and 37 s (19 empty bands) on 4 vCPUs (AMD EPYC).", "Together these used 5.6 vCPU-minutes."]}}